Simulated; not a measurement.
{"formula": "Sr2ScGaO5", "space_group": "Ima2", "property": "point defect", "of": {"defect": "Ni on Sc's site"}, "method": {"name": "r²SCAN supercell at one k-point, searched from several starting structures in PBEsol, relaxed in VASP, given its energies by single points in our DFT code, corrected for its size, and set against HSE06's band edges", "program": "VASP 6.6.1 for the supercells' structures, with our DFT code for their energies, our DFT code for the band edges and the permittivity, and pydefect 0.10.1 for the correction", "known_error": "Twenty-nine levels of Ti to Cu, nearly all in tetrahedral semiconductors, were 0.2 eV from measured ones on average, but both in gaps of over 3.5 eV were 0.8 too high; formation energies were 0.5 eV off for Schottky and Frenkel pairs, nearly all in halides, and a like calculation of neutral oxygen vacancies was 0.8 eV off. All those tests but the oxygen vacancies' had VASP's energies for the supercells, and not our DFT code's. The cells weren't relaxed again in our DFT code, which would usually change the energies only slightly. A capture's relaxation and emission peak are more sensitive to that."}, "notes": ["Charges from +1 to −3 were calculated, in a supercell of 90 atoms whose images lie 11.8 Å apart. There, at one mean-value k-point, away from Γ, VASP relaxed 26 defect structures with PBEsol, and then, with r²SCAN, the best at each charge that the defect held. A relaxation stops, often at its first step in the second functional, once it is predicted to gain under 4 meV more in the first or 8 meV in the second, and that gain is counted. One that runs out of steps may have up to 50 meV left. The size correction (after Kumagai and Oba) uses a static permittivity of 12 to 21 by axis.", "Where Ni has a partly filled d or f shell, its levels are less sure, since r²SCAN misplaces such a shell.", "The remaining notes are on the crystal's structure and ground state.", "The gap in r²SCAN is typically 20 to 30% too narrow, by our tests."], "caution": "Some of these results are doubtful; see the notes after them.", "values": {"host_band_gap_eV": 4.5, "stable_charges": [1, 0, -1], "transition_levels": [{"charges": "+1/0", "above_valence_band_eV": 0.87, "below_conduction_band_eV": 3.64}, {"charges": "0/-1", "above_valence_band_eV": 2.12, "below_conduction_band_eV": 2.38}], "formation_energy_with_fermi_level_at_valence_band_top_eV": {"+1": -0.72, "0": 0.14, "-1": 2.27}, "formation_energy_with_fermi_level_in_mid_gap_eV": 0.01, "growth_for_these_energies": {"favours_the_defect": "most", "chemical_potentials_from_elements_at_0_K_eV": {"Ni": -0.83, "Sc": -7.71}, "in_equilibrium_with": ["solid NiO from the Materials Project", "solid Sr₃Ga₄O₉ from the Materials Project", "solid Sr₂NiO₃ (structure by analogy)", "solid Sr₉Ni₇O₂₁ from the Materials Project"]}, "unpaired_electrons": {"+1": 0, "0": 1, "-1": 2}, "capture_of_a_carrier": {"charge_before": 0, "captures": "electron", "zero_phonon_line_eV": 2.38, "relaxation_energy_eV": 1.08, "mean_phonon_energy_meV": 74, "huang_rhys_factor": 14.6, "classical_barrier_to_nonradiative_capture_eV": 0.4, "emission_peak_if_radiative_eV": 1.3, "emission_width_at_300_K_eV": 0.7}}, "structure": {"cell": {"a": 15.112, "b": 5.925, "c": 5.697}, "sites": [["Sr", "8c", 0.1116, 0.0205, 0], ["Sc", "4a", 0, 0, 0.4937], ["Ga", "4b", 0.25, 0.5722, 0.0238], ["O", "4b", 0.25, 0.6592, 0.3447], ["O", "8c", 0.012, 0.7465, 0.2459], ["O", "8c", 0.1441, 0.0663, 0.4721]], "relaxed_in": "r²SCAN", "starting_structure": "a calculated one from the Materials Project"}, "ground_state": {"method": "r²SCAN", "program": "our DFT code", "energy_above_hull_meV_per_atom": 0, "magnetic_order": "none"}, "notes_on_the_results": {"notes": ["Aligned by the mean electrostatic potential, HSE06's valence-band top lies 0.76 eV below r²SCAN's, and its conduction-band bottom 0.33 eV above r²SCAN's, whose gap is 3.41 eV with the supercell's settings. Unless it is said below, a deep level stays put while those edges move, so its depth changes by that edge's shift.", "The formation energies and levels are from single points in our DFT code with r²SCAN, at the same k-point, on the structures that VASP relaxed: the perfect cell's and the defect's at charges of +1, 0, −1, −2 and −3. The elements' energies are our DFT code's too, as the chemical potentials are. The structures, the spins, the orbitals that decide which states count and the relaxation that follows a capture are VASP's. So are r²SCAN's own gap and band edges above, and the energy by which the perfect crystal traps a carrier, which therefore compares only roughly with the energies here.", "At a charge of −1, with two unpaired electrons and 83% of the atoms' spin on one Ni, it has 6 O at 2.05 to 2.25 Å, where Sc had 6 O at 2.06 to 2.22 Å. At a charge of 0, with one unpaired electron and 76% of the atoms' spin on one Ni, it has 6 O at 1.93 to 2.27 Å, where Sc had 6 O at 2.06 to 2.22 Å. At a charge of +1, it has 6 O at 1.91 to 2.04 Å, where Sc had 6 O at 2.06 to 2.22 Å.", "At a charge of 0 the defect can capture an electron from the conduction-band bottom, which frees 2.38 eV. The atoms then move, by 1.6 amu^½ Å in mass-weighted distance, and give 1.08 eV to phonons, so the emission peaks at 1.30 eV. Of that relaxation, 0.38 eV is the correction for the cell's size, mostly for the ions' polarisation beyond it. The motion and its forces are only those within the cell. By the forces that set off that motion, the phonons' mean energy is 74 meV, and so the Huang–Rhys factor is 15. That makes the band 0.66 eV wide at half its height in the cold, and 0.70 eV at 300 K. The two states' parabolas cross 0.40 eV up, which is the classical barrier to capture without light. Any error in HSE06's gap passes into these energies. Stiff modes rule the phonons' mean energy, so the Huang–Rhys factor is a lower bound. This isn't the light of a transition within Ni's own d or f shells, which wasn't calculated. The electron is taken from its band's edge, though by this method it first traps itself in this crystal, by perhaps 0.18 eV, which would lower the zero-phonon line by as much. In our tests in GaN, this method's emission peaks were 0.15 to 0.9 eV too low.", "These numbers aren't settled, and are only for information. With the Fermi level at the valence-band top, the formation energy came out at 6.86 eV at a charge of −2.", "With the Fermi level at the valence-band top, the formation energy is 13.40 eV at a charge of −3. By these runs that charge is never stable, and in a larger cell the defect may not keep it.", "O₂ is taken as no richer than at 1000 K and 1 bar, and all else is at 0 K. With the Fermi level less than 0.72 eV above the valence-band top, or less than 2.24 eV below the conduction-band bottom, its energy is below zero, so it would form until it had pushed the Fermi level back.", "Only the nearest neighbours are listed, so longer bonds may be left out. HSE06 often makes so wide a gap too narrow, by a few tenths of an eV or, in the widest, by over 2 eV, so levels may lie further from one edge or both than is given, and one just inside the true gap may be missed. The edges' error also passes into the formation energies of charged states, and of those with a shallow or localised carrier."]}, "run_times": {"this_property": ["Our DFT code, r²SCAN single point (18 atoms, 32 k-points): 11 s on 4 vCPUs (AMD EPYC).", "Our DFT code, HSE06 single point (18 atoms, 32 k-points): 54 s on 16 vCPUs (AMD EPYC).", "Our DFT code, r²SCAN single point with band energies (18 atoms, 75 k-points, bands at 4 k-points): 16 s on 4 vCPUs (AMD EPYC).", "Our DFT code, r²SCAN DFPT Γ-point phonons, permittivity and Born charges with their ground state (18 atoms, 32 k-points, further k-points of its own for the field's response): 6.7 min on 4 vCPUs (AMD EPYC 7R43).", "pydefect, finite-size charge corrections, 30 runs: 2 to 3 s each on 4 vCPUs (AMD EPYC), summing to 72 s.", "Our DFT code, r²SCAN single point, 6 runs (90 atoms, 1 k-point): from 33 s (charged cell) to 3.0 min (spin-polarised, charged cell) on 4 vCPUs (Intel Xeon), summing to 8.2 min.", "Its runs, timed or not, include those on the perfect crystal, and any on an element, but not those behind its hull of competing phases."]}}